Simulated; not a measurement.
{"formula": "B2AsP", "space_group": "P-4m2", "property": "point defect", "of": {"defect": "C on P's site"}, "method": {"name": "r²SCAN supercell at one k-point, searched from several starting structures in PBEsol, corrected for its size, and set against HSE06's band edges", "program": "VASP 6.6.1, with our DFT code for the band edges and the permittivity, and pydefect 0.10.1 for the correction", "known_error": "Twenty-four acceptors' levels were 0.26 eV from measured ones on average, and mostly too deep; formation energies were 0.5 eV off for Schottky and Frenkel pairs, nearly all in halides, and a like calculation of neutral oxygen vacancies was 0.8 eV off."}, "notes": ["Charges from +1 to −1 were calculated, in a supercell of 68 atoms whose images lie 9.9 Å apart. There, at one mean-value k-point, away from Γ, VASP relaxed eight defect structures with PBEsol, and then, with r²SCAN, the best at each charge that the defect held. A relaxation stops, often at its first step in the second functional, once it is predicted to gain under 4 meV more in the first or 8 meV in the second, and that gain is counted. One that runs out of steps may have up to 50 meV left. The size correction (after Kumagai and Oba) uses a static permittivity of 9.1 to 9.2 by axis.", "Only the nearest neighbours are listed, so longer bonds may be left out.", "The remaining notes are on the crystal's structure and ground state.", "The gap in r²SCAN is typically 20 to 30% too narrow, by our tests."], "values": {"host_band_gap_eV": 1.8, "stable_charges": [0, -1], "transition_levels": [{"charges": "0/-1", "above_valence_band_eV": 0.06, "below_conduction_band_eV": 1.75, "kind": "shallow acceptor"}], "formation_energy_with_fermi_level_at_valence_band_top_eV": {"0": 2.4, "-1": 2.46}, "formation_energy_with_fermi_level_in_mid_gap_eV": 1.55, "growth_for_these_energies": {"favours_the_defect": "most", "chemical_potentials_from_elements_at_0_K_eV": {"C": 0.0, "P": -0.71}, "in_equilibrium_with": ["the phases into which the crystal would decompose, in its place", "elemental C", "solid BP from the Materials Project", "solid B₆P from the Materials Project"]}}, "structure": {"cell": {"a": 3.293, "c": 4.661}, "sites": [["B", "2g", 0, 0.5, 0.2624], ["As", "1a", 0, 0, 0], ["P", "1c", 0.5, 0.5, 0.5]], "relaxed_in": "r²SCAN", "starting_structure": "a calculated one from the Alexandria database"}, "ground_state": {"method": "r²SCAN", "program": "our DFT code", "energy_above_hull_meV_per_atom": 29, "magnetic_order": "none"}, "notes_on_the_results": {"notes": ["Aligned by the mean electrostatic potential, HSE06's valence-band top lies 0.34 eV below r²SCAN's, and its conduction-band bottom 0.16 eV above r²SCAN's, whose gap is 1.31 eV with the supercell's settings. Unless it is said below, a deep level stays put while those edges move, so its depth changes by that edge's shift.", "The level (0/−1) is shallow: no deeper state of its hole was found by a search that began in PBEsol, and a hydrogen-like model with a calculated band mass of 0.35 free-electron masses binds it by roughly 0.057 eV.", "At a charge of −1, it has 4 B at 1.72 Å, where P had 4 B at 1.98 Å.", "These energies put the crystal 29 meV per atom above its competing phases of other formulas, which is within the functional's error, so it is taken as level with them, which narrows the chemical potentials' range or fixes them."]}, "run_times": {"this_property": ["Our DFT code, r²SCAN single point (4 atoms, 245 k-points): 5 s on 4 vCPUs (Intel Xeon).", "Our DFT code, HSE06 single point with band energies (4 atoms, 256 k-points, bands at 3 k-points): 16 s on 16 vCPUs (Intel Xeon).", "Our DFT code, r²SCAN single point with band energies (4 atoms, 567 k-points, bands at 4 k-points): 7 s on 4 vCPUs (Intel Xeon).", "Our DFT code, r²SCAN DFPT Γ-point phonons, permittivity and Born charges with their ground state (4 atoms, 490 k-points, 1,690-point k-mesh for the density and further k-points of its own for the field's response): 53 s on 4 vCPUs (AMD EPYC).", "pydefect, finite-size charge corrections, 7 runs: 2 to 3 s each on 4 vCPUs (AMD EPYC), summing to 19 s.", "Its runs, timed or not, include those on the perfect crystal, and any on an element, but not those behind its hull of competing phases."]}}